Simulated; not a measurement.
{"formula": "MgGeTe2", "space_group": "R-3m", "property": "self-trapping of a carrier as a small polaron", "of": {"carrier": "hole"}, "method": {"name": "r²SCAN+rVV10 supercell at one k-point, searched from several distortions in PBEsol, with the carrier's self-interaction avoided by taking its energy from an orbital of the distorted, neutral cell and its forces from a run with a twentieth of it", "program": "VASP 6.6.1, with our DFT code for the permittivities", "known_error": "In 34 cases in oxides and halides, of which only three were free holes, it agreed with measurement on whether a carrier traps itself."}, "notes": ["A starting distortion around a single atom was calculated for Te and Ge, and for no other element.", "The values leave out spin–orbit coupling."], "caution": "The crystal's structure or ground state is in some doubt; see the notes after the results.", "values": {"trapping_energy_eV": 0.0}, "structure": {"cell": {"a": 4.226, "c": 20.531}, "sites": [["Mg", "3a", 0, 0, 0], ["Ge", "3b", 0, 0, 0.5], ["Te", "6c", 0, 0, 0.2508]], "relaxed_in": "r²SCAN+rVV10", "starting_structure": "a calculated one from the Alexandria database"}, "ground_state": {"method": "r²SCAN+rVV10", "program": "our DFT code", "energy_above_hull_meV_per_atom": 80, "magnetic_order": "none"}, "notes_on_the_results": {"notes": ["The supercell has 48 atoms, and its images lie 11.1 Å apart. In that cell, at one mean-value k-point, away from Γ, VASP relaxed five starting distortions with PBEsol, in which none bound the hole, and then the likeliest of them with r²SCAN+rVV10. In r²SCAN+rVV10, at that k-point, the undistorted cell's highest filled orbital is 75% on Te and 23% on Ge, counting only what lies within spheres about the atoms.", "No self-trapped hole was found. From the likeliest starting structure it spread too far to count as localised in both functionals, even when the forces that it exerts on the atoms were artificially increased. So the trapping energy is given as 0. A large polaron, wider than the cell, isn't ruled out.", "The remaining notes are on the crystal's structure and ground state.", "In r²SCAN+rVV10, a gap as narrow as this crystal's is often half the real one, or less."]}, "run_times": {"this_property": ["Our DFT code, r²SCAN single point, 2 runs (4 atoms): 5 s (108 k-points) and 5 s (392 k-points) on 4 vCPUs (AMD EPYC).", "Our DFT code, r²SCAN single point with band energies, 4 runs (4 atoms, 242 k-points): from 5 s (bands at 19 k-points) to 9 s (bands at 150 k-points) on 4 vCPUs (AMD EPYC), summing to 28 s.", "Our DFT code, r²SCAN DFPT Γ-point phonons, permittivity and Born charges with their ground state (4 atoms, 196 k-points, 784-point k-mesh for the density and further k-points of its own for the field's response): 92 s on 4 vCPUs (Intel Xeon).", "Our DFT code, r²SCAN DFPT Γ-point phonons with their ground state (4 atoms, 500 k-points): 17 s on 16 vCPUs (Intel Xeon)."]}}